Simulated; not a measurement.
{"formula": "Li5AlCl8", "space_group": "Cmmm", "property": "relaxed structure and formation energy", "method": {"name": "r²SCAN", "program": "dft", "known_error": "On oxides and halides in our tests, it missed measured formation enthalpies by 0.07 eV per atom and volumes by 1% on average. Its competing phases and elements may have used any of our builds. Put on one zero, their energies agreed within 0.13 meV per atom in nine of ten, but about one magnetic run in fifty ended in another state."}, "notes": ["A learned potential took the relaxation's first steps, and DFT finished it. No distortion of lower symmetry was looked for, except any that an order of spins or orbitals brings, so the crystal may be unstable against one.", "The hull is built from a list of measured and predicted phases of these elements, in the same method. Most of those were relaxed by a learned potential and then loosely by DFT, which in a few left the potential's cell as it was.", "A label such as Li1 counts that element's sites, in the structure's order.", "The formation energy is relative to bcc Li, fcc Al and Cl₂ molecules.", "Our list of phases has no other structure of this formula, so none was compared.", "The gap of a halide in r²SCAN is typically 25 to 35% too narrow, by our tests."], "values": {"formation_energy_eV_per_atom": -1.994, "energy_above_hull_meV_per_atom": 8, "cohesive_energy_eV_per_atom": 3.56, "band_gap_eV": 6.09, "gap_is_direct": false, "least_direct_gap_eV": 6.12, "density_g_per_cm3": 2.16, "volume_Å3_per_atom": 18.93, "magnetic_order": "none", "dimensions_of_bonding": 3, "is_polar": false, "nearest_neighbours_Å": {"Al–Cl": 2.33, "Li–Cl": 2.47}, "neighbours": {"Li1": "6 Cl (2 at 2.53 and 4 at 2.56 Å) [LiCl₆ octahedron, angles 80 to 100°]", "Li2": "6 Cl (2 at 2.47, 2 at 2.56 and 2 at 2.65 Å) [LiCl₆ octahedron, angles 79 to 97°]", "Al": "6 Cl (4 at 2.33 and 2 at 2.34 Å) [AlCl₆ octahedron]", "Cl1": "5 Li (4 at 2.47 and 1 at 2.53 Å)", "Cl2": "1 Al at 2.34 Å and 4 Li at 2.65 Å", "Cl3": "1 Al at 2.33 Å and 3 Li at 2.56 Å"}, "shortest_distances_of_other_pairs_Å": {"Li–Li": 3.37, "Li–Al": 3.61}, "lowest_mixture_of_other_formulas": [{"formula": "LiCl", "space_group": "Fm-3m", "share_of_atoms": 0.571, "formation_energy_eV_per_atom": -2.071, "structure_is_from": "the Materials Project"}, {"formula": "LiAlCl4", "space_group": "Pna2_1", "share_of_atoms": 0.429, "formation_energy_eV_per_atom": -1.908, "structure_is_by_analogy": true}], "energy_above_that_mixture_meV_per_atom": 8}, "structure": {"cell": {"a": 7.234, "b": 10.156, "c": 7.214}, "sites": [["Li", "2a", 0, 0, 0], ["Li", "8m", 0.25, 0.25, 0.2333], ["Al", "2d", 0, 0, 0.5], ["Cl", "4i", 0, 0.2486, 0], ["Cl", "4j", 0, 0.2306, 0.5], ["Cl", "8o", 0.2277, 0, 0.2715]], "relaxed_in": "r²SCAN", "before_relaxation": {"source": "a calculated one, made by putting other elements into a structure from the Materials Project or the Crystallography Open Database and relaxing it with the learned potential PET-OMat", "space_group": "Cmmm", "cell": {"a": 7.308, "b": 10.251, "c": 7.27}, "sites": [["Li", "2a", 0, 0, 0], ["Li", "8m", 0.25, 0.25, 0.2333], ["Al", "2d", 0, 0, 0.5], ["Cl", "4i", 0, 0.2478, 0], ["Cl", "4j", 0, 0.2298, 0.5], ["Cl", "8o", 0.2266, 0, 0.2717]]}}, "notes_on_the_results": {"notes": ["Through its 6 Cl, Li1 shares edges with 8 Li and 2 Al. Through its 6 Cl, Li2 shares edges with 6 Li and 2 Al, and corners with 6 Li (Li–Cl–Li 166 to 179°). Through its 6 Cl, Al shares edges with 10 Li.", "The LiAlCl₄ in the mixture lies 3 meV per atom below a measured form, which is in space group P2_1/c (COD 1004036).", "No moments survive from a start with parallel spins.", "The band gap is indirect, from the zone-boundary point k = (0, 0, 0.5) to Γ. The least direct gap lies at Γ. Here k is in the reciprocal axes of the conventional cell."]}, "run_times": {"relaxation_and_ground_state": ["The learned potential PET-MAD, first guess at the structure, which DFT may not use (14 atoms): 12 s on 4 vCPUs (AMD EPYC).", "r²SCAN single point, 2 runs (14 atoms): 14 s (144 k-points) and 19 s (48 k-points, spin-polarised) on 4 vCPUs (Intel Xeon).", "r²SCAN relaxation (14 atoms, 48 k-points, 4 steps): 13 s on 4 vCPUs (Intel Xeon).", "r²SCAN single point with band energies (14 atoms, 48 k-points, bands at 54 k-points): 5 s on 16 vCPUs (Intel Xeon).", "r²SCAN single point with band energies (14 atoms, 48 k-points, bands at 12 k-points): 19 s on 4 vCPUs (Intel Xeon).", "Together these used 6.5 vCPU-minutes."]}}